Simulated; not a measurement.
{"series": "H between the atoms in GaSb, at each charge, as a scatterer of heat", "what_changes": "the charge", "about": "These values are gathered from the members' own records, and the series may have further members that aren't given here. A pair of members is compared in the methods that have both. The methods disagree on it if two put it in opposite orders, each by more than any stated margin, and it's otherwise too close to tell if one is within that margin. Signs are counted likewise. A percentage is null where the mean size is within the margin. Agreement between methods doesn't show that they're right.", "quantities": [{"quantity": "the thermal resistivity that 1e20 defects per cm³ add at 300 K, in m K/kW", "methods_and_checks": ["Each value is from VASP's force constants in that method, our T-matrix for one defect, and phono3py's Boltzmann equation, with our own sum over the three lowest branches. HSE06 and PBEsol take part of their force constants from r²SCAN, so the three aren't independent. Scattering by free carriers is left out, and for dopants that give them the measured added resistivity is typically four times r²SCAN's. For other impurities r²SCAN's is typically off by a factor of 1.6, either way. Both missed our pass mark of 1.5. Defects nearly always lower the conductivity, so the tally of signs says little here."]}, {"quantity": "the fall in the conductivity, as a mean over directions, at 300 K with 1e20 defects per cm³, in per cent", "methods_and_checks": ["Each value is from VASP's force constants in that method, our T-matrix for one defect, and phono3py's Boltzmann equation, with our own sum over the three lowest branches. HSE06 and PBEsol take part of their force constants from r²SCAN, so the three aren't independent. Scattering by free carriers is left out, and for dopants that give them the measured added resistivity is typically four times r²SCAN's. For other impurities r²SCAN's is typically off by a factor of 1.6, either way. Both missed our pass mark of 1.5. Defects nearly always lower the conductivity, so the tally of signs says little here."]}]}